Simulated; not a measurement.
{"formula": "Zn2InGa2", "space_group": "I4/mmm", "property": "relaxed structure and formation energy", "method": {"name": "r²SCAN", "program": "dft", "known_error": "On alloys and other crystals with few anions or none in our tests, it missed measured formation enthalpies by 0.05 eV per atom and volumes by 1.5% on average. Its competing phases and elements may have used any of our builds. Put on one zero, their energies agreed within 0.13 meV per atom in nine of ten, but about one magnetic run in fifty ended in another state."}, "notes": ["A learned potential took the relaxation's first steps, and DFT finished it. No distortion of lower symmetry was looked for, except any that an order of spins or orbitals brings, so the crystal may be unstable against one.", "The hull is built from a list of measured and predicted phases of these elements, in the same method. Most of those were relaxed by a learned potential and then loosely by DFT, which in a few left the potential's cell as it was.", "The states at the Fermi level are averaged over about 0.1 eV.", "The formation energy is relative to hcp Zn, tetragonal In and α-Ga.", "Our list of phases has no other structure of this formula, so none was compared."], "values": {"formation_energy_eV_per_atom": 0.052, "energy_above_hull_meV_per_atom": 55, "cohesive_energy_eV_per_atom": 2.15, "band_gap_eV": 0.0, "states_at_fermi_level_per_eV_per_atom": 0.28, "unenhanced_sommerfeld_coefficient_mJ_per_K2_per_mol_of_atoms": 0.66, "density_g_per_cm3": 6.92, "volume_Å3_per_atom": 18.48, "magnetic_order": "none", "dimensions_of_bonding": 3, "is_polar": false, "nearest_neighbours_Å": {"Zn–Zn": 2.45, "Zn–Ga": 2.63, "Zn–In": 3.05}, "neighbours": {"Zn": "1 Zn at 2.45 Å, 4 Ga at 2.63 Å and 4 In at 3.05 Å", "In": "8 Zn at 3.05 Å", "Ga": "4 Zn at 2.63 Å and 4 Ga at 2.79 Å"}, "shortest_distances_of_other_pairs_Å": {"In–Ga": 3.56, "In–In": 3.95}, "lowest_mixture_of_other_formulas": [{"formula": "Ga", "share_of_atoms": 0.4}, {"formula": "ZnIn2", "space_group": "Fm-3m", "share_of_atoms": 0.3, "formation_energy_eV_per_atom": -0.011, "structure_is_from": "Alexandria"}, {"formula": "Zn", "share_of_atoms": 0.3}], "energy_above_that_mixture_meV_per_atom": 55}, "structure": {"cell": {"a": 3.952, "c": 11.831}, "sites": [["Zn", "4e", 0, 0, 0.3964], ["In", "2a", 0, 0, 0], ["Ga", "4d", 0, 0.5, 0.25]], "relaxed_in": "r²SCAN", "before_relaxation": {"source": "a calculated one from the Alexandria database", "space_group": "I4/mmm", "cell": {"a": 4.028, "c": 12.019}, "sites": [["Zn", "4e", 0, 0, 0.3966], ["In", "2a", 0, 0, 0], ["Ga", "4d", 0, 0.5, 0.25]]}}, "notes_on_the_results": {"notes": ["No lower state came from starting with parallel spins."]}, "run_times": {"relaxation_and_ground_state": ["The learned potential PET-MAD, first guess at the structure, which DFT may not use (5 atoms): 14 s on 4 vCPUs (AMD EPYC).", "r²SCAN single point, 5 runs (5 atoms): from 6 s (400 k-points, light settings) to 8 s (972 k-points) on 4 vCPUs (AMD EPYC), summing to 35 s.", "r²SCAN relaxation, 2 runs (5 atoms): 10 s (400 k-points, 6 steps) and 13 s (972 k-points, 5 steps) on 4 vCPUs (AMD EPYC).", "r²SCAN single point with band energies (5 atoms, 512 k-points, bands at 210 k-points): 16 s on 4 vCPUs (AMD EPYC).", "Together these used 5.9 vCPU-minutes."]}}